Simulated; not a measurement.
{"step": "SiH2F* → SiH2* + F*", "face": "Mo₅Si₃(110)", "about": "Part of a network of reactions for the thermal atomic layer deposition of Mo5Si3 on itself. The slab was cut from the crystal at rev-vdW-DF2's lattice (a = 9.661, c = 4.905 Å), and is 6.8 Å thick, with its lowest 39% of atoms held and Si outermost. In rev-vdW-DF2 it had the lowest surface energy of 18 endings of 3 low-index faces that aren't polar, each in its smallest cell, at chemical potentials midway between those of the film's equilibria with its two neighbouring solids. In rev-vdW-DF2's tests of this slab with Cl, CO and an adatom, a finer k-mesh than the energies' moved an energy of adsorption by up to 0.01 eV (0.7%), a wider cell (where the site was the same) by 0.010 eV (0.5%), and more held layers by 0.11 eV (5.8%), where the percentages are of those energies' mean size.", "method": "Plane-wave PAW DFT in our DFT code. rev-vdW-DF2 made the structures and vibrations, from starts that learned potentials proposed, and r²SCAN+rVV10, optB88-vdW and RPBE are single points on those structures. optB88-vdW is close kin to rev-vdW-DF2, so their agreement shows little, and RPBE has no dispersion, so it binds large fragments too weakly. A star marks what is adsorbed. Each fragment is alone in its cell on a clean face, where a film that grows is crowded and rough. Energies are electronic, with no zero-point energy unless they say so. The slab is Mo30Si24, with its lowest 21 atoms held, in a cell of 1.01 nm² by 22.5 Å, with a dipole correction. Its k-mesh is 2×2 shifted for structures and 3×3 for energies, which are extrapolated from a Gaussian smearing of 0.2 eV. Each energy had a search for lower electronic states. rev-vdW-DF2's also tested for a magnet, and the other methods have spin only where it found one. Wavenumbers are with the slab held still, so by the reduced mass the stretch of a bond to one of its atoms is too low, by up to about half where that atom is much the lighter. Reactants and products are each at their lowest found, and apart, from runs that aren't among those timed here. Atoms count as bonded within 1.22 times the sum of their covalent radii plus 0.1 Å, and hollows of different stacking aren't told apart.", "search": "The learned potential PET-MAD began 18 scans and 40 guesses with the bonds half made, and refined the lowest, which it also tried at 24 other places. Another learned potential climbed from 32 copies of the lowest tops. DFT tried 3 of the lowest paths, and a lower one may exist. Moves between sites and conformers are taken to be faster than the step. One calculator jumped between all these structures, which is the likely cause of any warning on its trajectory's energy.", "known_errors": ["Against 15 barriers of small molecules on Ru, Rh, Ir and NiAl, derived from measurements (three are those of functionals that match molecular beams, one of them RPBE), the mean absolute error was 0.41 eV (46% of the mean size) in rev-vdW-DF2, 0.50 (55%) in r²SCAN+rVV10, 0.35 (39%) in optB88-vdW and 0.16 (18%) in RPBE. On average rev-vdW-DF2 put the 7 from the gas 0.56 eV (77%) too low, the 5 splittings on the surface 0.29 eV (31%) too low and the 3 recombinations 0.28 eV (22%) too high. In rev-vdW-DF2, 29 differences between them of over 0.2 eV (0.87 on average) were 58% off, and 86% had the right sign. So rev-vdW-DF2 missed our pass mark (0.2 eV and 25%, with differences under 50% off and 85% right in sign). RPBE met it. Trends between faces are barely tested. No measured case had a halogen, a precursor or a large ligand, or was on Mo or a silicide.", "A random 162 steps were searched again on PET-MAD alone, about three times as hard and from another seed. In rev-vdW-DF2 its top was over 0.1 eV lower (about 14% of a typical barrier) in 24, and that much higher in 11. Only 10 of the lower ones were converged saddles that lead to the products, and those were at most 0.5 eV lower.", "As a test of the program alone, VASP made r²SCAN+rVV10 single points on the same structures for 1099 steps of smaller fragments without spin. Its barriers differed from our DFT code's by a mean 0.004 eV (0.6% of their mean size), and by at most 0.03."], "outcome": "The top is a saddle that was converged on DFT's forces, with a negative curvature along its mode. DFT relaxations from its two sides gave the structures before and after it. Those could stop at 0.05 eV/Å, so either may be a shelf and no true minimum.", "top_above_the_reactants_eV": {"rev-vdW-DF2": 1.14, "r²SCAN+rVV10": 1.22, "optB88-vdW": 1.17, "RPBE": 1.28, "range": "0.14 eV, 12% of their mean size (0.08 eV without RPBE)"}, "reaction_energy_eV": {"rev-vdW-DF2": 0.58, "r²SCAN+rVV10": 0.63, "optB88-vdW": 0.56, "RPBE": 0.57, "range": "0.07 eV, 12% of their mean size (0.07 eV without RPBE)", "signs": "agree"}, "rates": {"about": "By transition-state theory, at kT/h over the highest in free energy of the top and the two sides, with no tunnelling, diffusion or count of equivalent paths. Where two fragments meet, a constant is per site, and is to be multiplied by both coverages. The adsorbate's atoms vibrate harmonically on a rigid slab, with imaginary modes and those under 50 cm⁻¹ raised to that, which understates the entropy of what is loosely bound.", "°C": [200, 300, 400], "forward": {"rev-vdW-DF2_zero_point_change_to_the_top_eV": -0.05, "rev-vdW-DF2_prefactor_over_the_top_at_300_°C_per_s": "2.1e+12", "log10_rate_constant_per_s": {"rev-vdW-DF2": [0.7, 2.7, 4.2], "r²SCAN+rVV10": [-0.2, 2.0, 3.6], "optB88-vdW": [0.3, 2.5, 4.0], "RPBE": [-0.8, 1.5, 3.2], "range": [1.5, 1.2, 1.0], "range_without_RPBE": [0.9, 0.7, 0.6]}}, "backward": {"rev-vdW-DF2_zero_point_change_to_the_top_eV": 0.0, "rev-vdW-DF2_prefactor_over_the_top_at_300_°C_per_s": "1.3e+12", "log10_rate_constant_per_s": {"rev-vdW-DF2": [6.2, 7.2, 7.9], "r²SCAN+rVV10": [5.8, 6.9, 7.7], "optB88-vdW": [5.7, 6.8, 7.6], "RPBE": [4.6, 5.9, 6.8], "range": [1.6, 1.3, 1.1], "range_without_RPBE": [0.5, 0.4, 0.3]}}}, "in_rev-vdW-DF2": {"apart": {"SiH2F*": "Si to 2 Mo; H to 1 Mo", "F*": "F to 1 Si", "SiH2*": "Si to 2 Mo"}, "along_the_path": {"before": {"eV_against_the_top_on_the_structures_mesh": -1.08, "parting_F1–Si2_Å": 1.63, "bonded": "Si to 2 Mo; H to 1 Mo"}, "top": {"eV_against_the_top_on_the_structures_mesh": 0.0, "parting_F1–Si2_Å": 2.62, "bonded": "F to 1 Si; Si to 2 Mo; H to 1 Mo"}, "after": {"eV_against_the_top_on_the_structures_mesh": -0.14, "parting_F1–Si2_Å": 3.28, "bonded": "F to 1 Si; Si to 2 Mo and 1 Si; H to 1 Mo"}}, "at_the_top": {"bonds_to_the_slab_Å": {"F1–Si(s)": [1.69], "Si2–Mo(s)": [2.34, 2.54], "H3–Mo(s)": [1.82]}, "own_bonds_Å": {"Si2–H3": 1.64, "Si2–H4": 1.5}, "bader_charge_e": -0.89, "bader_charges_e": {"F1": -0.9, "Si2": 1.17, "H3": -0.56, "H4": -0.6}, "work_function_eV": {"clean": 4.92, "with_it": 4.7}, "d_band_centre_of_the_bonded_atoms_when_clean_eV": -0.32, "largest_move_of_a_slab_atom_Å": 0.2, "wavenumbers_cm-1": "113i 147 153 218 351 368 446 489 611 1428 1538 2122", "structure_Å": "F1 0.00 0.00 0.95; Si2 2.08 -1.59 1.06; H3 0.82 -2.63 0.97; H4 2.24 -1.79 2.53; Si(s) -0.13 0.14 -0.74; Mo(s) 2.79 -0.59 -0.93; Mo(s) 0.82 -2.71 -0.85"}}, "run_times": ["a search for a fragment's poses with the learned potential PET-MAD (58 atoms): 172 s on 16 vCPUs (Intel Xeon).", "a search for a step's saddles with the learned potential PET-MAD (58 atoms): 379 s on 16 vCPUs (AMD EPYC).", "rev-vdW-DF2 search for a saddle and its ends in our DFT code, with the learned potential PET-MAD choosing the steps, 2 runs (58 atoms): 461 to 613 s each on 16 vCPUs (AMD EPYC, Intel Xeon).", "rev-vdW-DF2 relaxation of a slab in our DFT code (54 atoms): 20 s on 16 vCPUs (AMD EPYC).", "rev-vdW-DF2 single point on a slab in our DFT code, with a search for lower electronic states, 3 runs (54 to 58 atoms): 14 to 294 s each on 16 vCPUs (AMD EPYC, Intel Xeon).", "r²SCAN+rVV10 single point on a slab in our DFT code, with a search for lower electronic states, 2 runs (54 to 58 atoms): 72 to 105 s each on 16 vCPUs (AMD EPYC, Intel Xeon).", "optB88-vdW single point on a slab in our DFT code, with a search for lower electronic states, 2 runs (54 to 58 atoms): 19 to 55 s each on 16 vCPUs (AMD EPYC, Intel Xeon).", "RPBE single point on a slab in our DFT code, with a search for lower electronic states, 2 runs (54 to 58 atoms): 16 to 29 s each on 16 vCPUs (AMD EPYC).", "searches for saddles and their ends with a learned potential, and not DFT (58 atoms): 16 s on one shared H100.", "rev-vdW-DF2 force constants of an adsorbate by finite differences in our DFT code (58 atoms): 240 s on 16 vCPUs (Intel Xeon)."]}